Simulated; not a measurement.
{"formula": "BiTaO4", "space_group": "Pnna", "property": "the electronic and static permittivities, Born charges and optical vibrations at Γ", "method": {"name": "the dielectric response, starting from the crystal as relaxed in PBE+D3", "program": "our DFT code", "run_in": "PBE+D3", "as_run": ["Our DFT code calculated the response to a field and the vibrations at Γ by perturbation theory in PBE+D3, for the relaxed crystal."], "by_quantity": ["birefringence: PBE+D3, of the electrons alone, at long wavelengths; in size", "refractive index: PBE+D3, of the electrons alone, at long wavelengths"], "in_general": "Perturbation theory gives the electronic permittivity and, except in most magnets, the Born charges. Where it can't take the ground state's functional, another stands in. Harmonic vibrations give the ions' part. Against measurements, r²SCAN's electronic permittivity was typically 5% off (HSE06's 2%), at worst 31% high or 66% low, and the top frequency 3%. Across 120 crystals, r²SCAN's static permittivity was typically 4% off below 20, and 21% above. Our DFT code gives the electrons' response and force constants. A repeat uses VASP. Our own scripts take slopes where runs give only forces or Berry phases, impose symmetry and sum rules, find the modes, and apply Gonze and Lee's formulas."}, "notes": ["Our DFT code calculated the response to a field and the vibrations at Γ by perturbation theory in PBE+D3, for the relaxed crystal."], "values": {"electronic_permittivity": 5.87, "static_permittivity": 57.2, "refractive_index": 2.422, "birefringence": 0.092, "lowest_optical_vibration_at_Γ_in_cm⁻¹": 29, "highest_vibration_at_Γ_without_the_longitudinal_shift_in_cm⁻¹": 874, "highest_vibration_at_Γ_with_the_longitudinal_shift_in_cm⁻¹": 874}, "structure": {"cell": {"a": 5.689, "b": 11.797, "c": 4.992}, "sites": [["Bi", "4c", 0.25, 0, 0.2251], ["Ta", "4d", 0.6374, 0.25, 0.25], ["O", "8e", 0.0839, 0.098, 0.9129], ["O", "8e", 0.143, 0.6943, 0.0058]], "relaxed_in": "PBE+D3", "starting_structure": "a measured one from the Crystallography Open Database"}, "notes_on_the_results": {"notes": ["Electronic permittivity ε∞, with the ions held: 5.80 along a, 6.12 along b and 5.67 along c, with a mean of 5.87. Well below the gap and above the vibrations, the mean gives a refractive index of 2.422, and the birefringence is 0.092.", "Born charges in e, as means over directions: Bi +4.45 (principal values +3.91, +4.19 and +5.23), Ta +7.57, O1 −2.90 (principal values −4.76, −2.86 and −1.08), O2 −3.11 (principal values −5.61, −2.36 and −1.35).", "Static permittivity, with the ions free and the cell held: 30.9 along a, 108 along b and 32.0 along c, with a mean of 57.2. Of the 51.3 that the ions add to the mean, 13.5 comes from the vibration at 95 cm⁻¹ (kinetic energy 54% O, 32% Bi and 14% Ta), 10.7 from that at 29 cm⁻¹ (69% Bi and 31% O) and 5.47 from that at 104 cm⁻¹ (65% O and 29% Bi). The polar vibrations' mean frequency, weighted by what each adds and taken over inverse squares, is 58 cm⁻¹.", "Optical vibrations at Γ, without the longitudinal shift, run from 29 to 874 cm⁻¹, and number 69. The lowest one's kinetic energy is 69% Bi and 31% O, and the highest one's 99% O. With the field that a long polar wave brings, the polar vibrations reach 743 cm⁻¹ at most, so the highest frequency is still the 874 of one that isn't polar."]}, "run_times": {"this_calculation": ["Our DFT code, PBE+D3 DFPT Γ-point phonons, permittivity and Born charges with their ground state (24 atoms, 24 k-points, 8×8×8 k-mesh for the field's response in a reduced basis): 3.9 min on 16 vCPUs (AMD EPYC)."]}}